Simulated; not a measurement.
{"what": "Modifying a surface, as before an etch: added F, on bare GaAs(110)", "coverage": "18 F atoms in the cell, which is 13.3 per nm², or 3 for each (1×1) cell of the unreconstructed face", "series": "The coverage changes, through 2, 4, 6, 8, 12, 16, 18, 24 and 30 in the cell.", "method": "Plane-wave PAW DFT in our DFT code, with a smooth cutoff centred on 570 eV, a Γ-centred 3×3 mesh, a dipole correction, and Gaussian smearing of 0.02 eV, extrapolated to zero. Slabs and gases were relaxed in r²SCAN+rVV10. RPBE, rev-vdW-DF2 and HSE06 are single points on the r²SCAN+rVV10 structures and lattice, and of those only rev-vdW-DF2 has dispersion. The cell keeps the untreated lattice, so a modified layer can be strained. Energies have no zero-point, thermal or spin–orbit terms, and none is a barrier. Each slab's energy had a search for lower electronic states, spin-polarised ones included (a lighter one in HSE06). Each gas is the lowest of a few shapes, in each functional's own lowest spin, which needn't be the measured ground state.", "starting_surface": "Ga₃₀As₃₀, over 135.3 Å². The slab was cut from the bulk crystal, with 5 atomic layers and a bare, relaxed back. The lowest 2 are held.", "search": "Basin hopping with short anneals, on the learned potentials PET-MAD-XS and PET-MAD-S (1.6), which have no spin, tried 18,929 structures, with the added atoms on the surface, in its bonds and beneath it. From the lowest, 200 more were tried on another learned potential. The lowest structures on like materials, at a neighbouring coverage (after a further search) and with other added elements were also tried here, first on a learned potential. The surface's own atoms could move, but none was added or lost. A structure didn't count if a molecule had come off, if two like added atoms had bonded, if one lay among the held atoms, or if it stood over 6 Å above the starting top. DFT calculated 19 of them and relaxed 11, with PET-MAD-S choosing the optimiser's steps. The lowest in this cell needn't be the real surface's form, nor one that it can reach.", "known_errors": "This kind's check against measurements passed for structures, and missed for energies and levels. In r²SCAN+rVV10, 25 bond lengths of adatoms on metals, Si and Ge were off by a mean 1.3% (0.03 Å), and the commonest site was right in all 30 layers, though for I on Ni(100) the lowest structure was a rebuilt one, and not the measured overlayer. It overbound H, O, Cl and I on metals by a mean 12% of the bond to the free atom (0.41 eV in 14 cases, against a mark of 8%), and by 28% in the four with a halogen. On those 14, rev-vdW-DF2 erred by 12% and RPBE by 5%. They take the lowest calculated coverage, which can be below the measured one. In r²SCAN+rVV10, eight changes of a work function, ionisation energy or electron affinity were off by a mean 38% (0.51 eV, against a mark of 25%), and 11 of 12 measured signs were right. The largest error was 87% (2.6 eV), for O on diamond, where the search found a rebuilt layer that the real surface needn't have. No binding energy was checked on a semiconductor. Against nine measured enthalpies of reactions among main-group gases, the bare electronic energies were off by a mean 2% (0.16 eV) in r²SCAN+rVV10, 8% in RPBE, 5% in rev-vdW-DF2 and 2% in HSE06. Against four of tungsten's fluorides, which also lack spin–orbit coupling, r²SCAN+rVV10 overbound by a mean 7% (0.9 eV). Removal energies haven't been checked against measurements, and aren't etch rates. They can jump by several eV between coverages, with how well the hole heals. Of about 1,600 whose remaining atoms another calculation also reached, a fifth were over 10% lower with the rest in its lowest known form. RPBE's removal energies can be far below the others'. In one test each on Si, TiN and HfO₂, relaxing the slabs in RPBE at its own volume raised them by 1, 5 and 19% (up to 0.65 eV), which closed under a fifth of that difference. A second search, twice as hard and from another seed, ended over 0.05 eV a cell above or below the first in 3 of 78 plain overlayers, and in 33 of 76 rebuilt layers. Those 33 differed by a median 3% of the mean reaction energy (0.04 eV), and four by over 10%. On the same structures and one k-point, VASP differed from our DFT code by a mean 0.7% in both 173 reaction energies (0.01 eV) and 100 removal energies (0.03 eV). Lower structures can still have been missed. A rebuilt layer's shift of levels depends on the structure that its search ended in, which all the methods share. In 76 such layers a second search moved it by a mean 22% (0.24 eV) in r²SCAN+rVV10, and by up to 2 eV, with a change of sign. It moved 78 plain overlayers' shifts by a mean 4%, and seven of those by 0.05 to 0.5 eV.", "lowest_structure_in_r²SCAN+rVV10": "Back bonds broken in the cell: 18. Added atoms that lie beneath a neighbour: 10. Atoms other than H, N, O, S and halogens that lie over 1.2 Å from the starting places that they best match: 3 As (up to 4.4 Å) and 3 Ga (up to 6.1 Å; 3 lifted by over 1.5 Å, and at most 4.3). New bonds among the surface's own atoms: 9 As–As.", "reaction_energies_eV (negative is downhill)": [{"reaction": "1/2 F₂(g) → F(surface)", "mean_from_the_starting_surface": {"r²SCAN+rVV10": -3.54, "RPBE": -3.03, "rev-vdW-DF2": -3.29, "HSE06": -3.34}, "methods_on_its_sign": "they agree", "mean_from_16_to_18_in_the_cell": {"r²SCAN+rVV10": -3.62, "RPBE": -2.95, "rev-vdW-DF2": -3.27, "HSE06": -3.35}}, {"reaction": "F(g) → F(surface)", "mean_from_the_starting_surface": {"r²SCAN+rVV10": -4.41, "RPBE": -4.01, "rev-vdW-DF2": -4.47, "HSE06": -4.12}, "methods_on_its_sign": "they agree"}, {"reaction": "HF(g) → F(surface) + 1/2 H₂(g)", "mean_from_the_starting_surface": {"r²SCAN+rVV10": -0.73, "RPBE": -0.33, "rev-vdW-DF2": -0.58, "HSE06": -0.44}, "methods_on_its_sign": "they agree"}], "taking_off_an_atom": {"about": "The energy to take one atom of the surface into the gas, alone or with ligands from within 5 Å. PET-MAD-S ranked up to 12 unlike atoms that have enough within that reach, mostly with only their own and the nearest others, and DFT relaxed what the easiest of those left behind. That had no further search, so each value is an upper bound on its reaction's energy in this cell. A lone atom was taken from a modified site. Bonds and moves are net changes, since a like atom can drop into the hole. Only these products were tried.", "from_this_surface": [{"leaves_as": "GaF(g)", "its_unpaired_electrons_in_r²SCAN+rVV10": 0, "energy_eV": {"r²SCAN+rVV10": 4.68, "RPBE": 3.23, "rev-vdW-DF2": 3.53, "HSE06": 4.45}, "methods_on_the_sign": "they agree", "bonds_cut": {"Ga–F": 5}, "its_ligands": "It had 1 of its 1 ligand already.", "atoms_tried": 4, "largest_move_of_the_rest_Å": 4.08}, {"leaves_as": "GaF₃(g)", "its_unpaired_electrons_in_r²SCAN+rVV10": 0, "energy_eV": {"r²SCAN+rVV10": 2.47, "RPBE": 0.6, "rev-vdW-DF2": 1.76, "HSE06": 1.58}, "methods_on_the_sign": "they agree", "bonds_cut": {"Ga–F": 7}, "net_bonds_gained_by_the_rest": {"Ga–F": 2}, "its_ligands": "It had 3 of its 3 ligands, but by the net change it left 1 of those behind, and took 1 from other atoms.", "atoms_tried": 4, "largest_move_of_the_rest_Å": 1.65}, {"leaves_as": "AsF₃(g)", "its_unpaired_electrons_in_r²SCAN+rVV10": 0, "energy_eV": {"r²SCAN+rVV10": 4.04, "RPBE": 1.75, "rev-vdW-DF2": 2.78, "HSE06": 3.07}, "methods_on_the_sign": "they agree", "bonds_cut": {"As–As": 2, "As–Ga": 1, "Ga–F": 6}, "net_bonds_gained_by_the_rest": {"As–Ga": 2, "Ga–F": -1}, "its_ligands": "It had none of its 3 ligands, and took 3 from other atoms.", "atoms_tried": 6, "largest_move_of_the_rest_Å": 1.8}], "from_the_starting_surface": [{"leaves_as": "Ga(g)", "its_unpaired_electrons_in_r²SCAN+rVV10": 1, "energy_eV": {"r²SCAN+rVV10": 5.01, "RPBE": 3.89, "rev-vdW-DF2": 4.36, "HSE06": 4.7}, "methods_on_the_sign": "they agree", "bonds_cut": {"As–Ga": 3}, "net_bonds_gained_by_the_rest": {"As–As": 1}, "atoms_tried": 2, "largest_move_of_the_rest_Å": 1.27}]}, "the_modified_layer": {"about": "All in r²SCAN+rVV10, as means over each group. For the surface's own atoms, two numbers are the values before and after the modification. Bonds are judged by distance. A back bond joins two of the starting surface's atoms, other than H and terminal groups, and counts as broken once it's 25% longer or another atom has gone into it. ICOHP (more negative for a stronger covalent bond, and not a bond energy) and the bond order ICOBI come from our DFT code's own, still provisional projection, and compare only between bonds of the same elements. Bader's charges are left out where their basins are in doubt. Löwdin's depend on the projection, and show only trends.", "added_atoms": [{"atoms": "10 F, bonded to 2 Ga, with at least one of those over 0.6 Å above it", "height_over_those_Å": -0.06, "Bader_charge_e": -0.76, "Löwdin_charge_e": -0.45, "F–Ga": {"length_Å": 1.941, "range_Å": [1.85, 2.04], "ICOHP_eV": -4.23, "ICOBI": 0.37}}, {"atoms": "6 F, bonded to 2 Ga", "height_over_those_Å": 0.55, "Bader_charge_e": -0.74, "Löwdin_charge_e": -0.44, "F–Ga": {"length_Å": 1.928, "range_Å": [1.84, 2.05], "ICOHP_eV": -4.43, "ICOBI": 0.4}}, {"atoms": "2 F, bonded to 1 Ga", "height_over_those_Å": 1.44, "Bader_charge_e": -0.71, "Löwdin_charge_e": -0.49, "F–Ga": {"length_Å": 1.728, "ICOHP_eV": -7.45, "ICOBI": 0.72}}], "lowest_and_highest_added_atom_over_the_starting_top_Å": [-1.21, 5.25], "mean_distance_to_the_nearest_like_added_atom_Å": {"F": 2.51}, "the_surface's_atoms": [{"atoms": "2 Ga, bonded to 1 F of the added atoms", "rise_Å": -0.2, "Bader_charge_e": [0.73, 1.04], "change_of_Löwdin_charge_e": 0.34, "back_bonds_an_atom": {"before": 4.0, "kept": 3.0, "broken": 1.0}, "kept_back_bonds": {"to": "As", "length_Å": [2.46, 2.445], "ICOHP_eV": [-4.9, -5.11], "ICOBI": [0.786, 0.822]}}, {"atoms": "1 Ga, bonded to 2 F of the added atoms", "rise_Å": 0.0, "Bader_charge_e": [0.73, 1.24], "change_of_Löwdin_charge_e": 0.45, "back_bonds_an_atom": {"before": 4.0, "kept": 3.0, "broken": 1.0}, "kept_back_bonds": {"to": "As", "length_Å": [2.46, 2.502], "ICOHP_eV": [-4.89, -4.68], "ICOBI": [0.786, 0.735]}}, {"atoms": "2 Ga, bonded to 4 F of the added atoms", "rise_Å": 0.46, "Bader_charge_e": [0.68, 1.77], "change_of_Löwdin_charge_e": 0.83, "back_bonds_an_atom": {"before": 3.0, "kept": 1.0, "broken": 2.0}, "kept_back_bonds": {"to": "As", "length_Å": [2.413, 2.415], "ICOHP_eV": [-5.25, -5.47], "ICOBI": [0.842, 0.836]}}, {"atoms": "1 Ga, bonded to 5 F of the added atoms", "rise_Å": 0.17, "Bader_charge_e": [0.68, 1.87], "change_of_Löwdin_charge_e": 0.83, "back_bonds_an_atom": {"before": 3.0, "kept": 1.0, "broken": 2.0}, "kept_back_bonds": {"to": "As", "length_Å": [2.413, 2.44], "ICOHP_eV": [-5.25, -5.12], "ICOBI": [0.842, 0.768]}}, {"atoms": "1 lifted Ga, bonded to 5 F of the added atoms", "rise_Å": 4.3, "Bader_charge_e": [0.68, 2.15], "change_of_Löwdin_charge_e": 1.22, "back_bonds_an_atom": {"before": 3.0, "kept": 0.0, "broken": 3.0}}, {"atoms": "2 lifted Ga, bonded to 6 F of the added atoms", "rise_Å": 2.59, "Bader_charge_e": [0.68, 2.18], "change_of_Löwdin_charge_e": 1.15, "back_bonds_an_atom": {"before": 3.0, "kept": 0.0, "broken": 3.0}}], "broken_back_bonds_in_the_cell": 18}, "levels_eV": {"about": "The edges are the highest filled and lowest empty levels on the mesh, from the vacuum over the top face. The whole slab's are often states of its untreated back, so the upper half's take only levels with a third or more of their weight above about the starting slab's middle, and can jump by 1 eV or more as a level crosses that share. They are a thin slab's, which may be surface states, and aren't the bulk's ionisation energy or electron affinity.", "edges": {"r²SCAN+rVV10": {"before": {"whole_slab": [-5.17, -4.08], "upper_half": [-5.17, -4.08]}, "after": {"whole_slab": [-6.94, -5.83], "upper_half": [-7.09, -5.83]}}, "HSE06": {"before": {"whole_slab": [-5.33, -3.91], "upper_half": [-5.33, -3.91]}, "after": {"whole_slab": [-7.18, -5.63], "upper_half": [-7.33, -5.63]}}}, "rise_of_the_vacuum_level_over_the_held_atoms'_potential": {"r²SCAN+rVV10": 1.71, "RPBE": 1.7, "rev-vdW-DF2": 1.72, "HSE06": 1.79}}, "other_structures": {"others_that_r²SCAN+rVV10_relaxed_to_within_0.01_to_0.2_eV_a_cell": 3}, "structure": {"about": "Relaxed in r²SCAN+rVV10, in Cartesian Å, and without its 32 deepest atoms.", "cell": [[11.98, 0.0, 0.0], [0.0, 11.295, 0.0], [0.0, 0.0, 28.0]], "added": ["F 7.71 9.89 15.71", "F 11.69 10.99 13.87", "F 6.32 0.27 13.87", "F 9.07 0.45 13.54", "F 9.46 9.35 13.44", "F 6.99 9.60 12.69", "F 4.31 10.11 11.86", "F 7.38 0.98 11.59", "F 11.64 9.70 11.44", "F 11.26 0.84 11.43", "F 4.71 1.10 11.36", "F 9.25 10.61 11.09", "F 1.97 11.05 10.97", "F 6.29 10.49 10.39", "F 9.35 1.58 9.50", "F 3.21 1.50 9.35", "F 0.67 1.48 9.33", "F 6.61 1.55 9.25"], "others": ["Ga 7.97 10.37 14.09", "Ga 10.51 10.73 12.62", "Ga 5.91 11.12 12.14", "As 11.96 5.52 10.42", "As 9.95 7.11 10.41", "As 6.01 7.10 10.40", "As 2.00 7.08 10.40", "As 4.02 5.51 10.38", "As 7.98 5.51 10.37", "Ga 3.71 11.17 10.29", "Ga 0.24 11.11 10.22", "Ga 7.99 0.24 9.96", "Ga 6.05 8.43 8.33", "As 0.00 4.22 8.31", "Ga 9.99 8.37 8.31", "Ga 1.96 2.63 8.31", "As 3.99 9.80 8.31", "Ga 2.01 8.31 8.29", "As 3.96 4.21 8.28", "As 0.02 9.78 8.23", "As 7.98 4.36 8.19", "As 8.06 9.88 8.17", "Ga 9.91 2.87 8.15", "Ga 6.03 2.90 8.06", "Ga 3.97 11.24 6.30", "Ga 0.01 11.25 6.28", "Ga 11.98 5.62 6.27", "Ga 4.00 5.63 6.26"]}, "run_times": ["r²SCAN+rVV10 relaxation of the starting surface in our DFT code, with other functionals' single points (60 atoms): 781 s on 16 vCPUs (AMD EPYC).", "r²SCAN+rVV10 relaxations of a gas in our DFT code, with other functionals' single points, 8 runs (1 to 4 atoms): 29 to 1,851 s each on 8 vCPUs (AMD EPYC, Intel Xeon).", "relaxations with the treatment undone, on the learned potential PET-MAD-S (1.6): 21 s on 16 vCPUs (AMD EPYC 9755).", "r²SCAN+rVV10 relaxations of the surfaces that products leave behind, in our DFT code, with other functionals' single points (59 atoms): 2,454 s on 16 vCPUs (AMD EPYC).", "HSE06 single points in our DFT code, from r²SCAN+rVV10's states (60 atoms): 89 s on one H200.", "basin hopping on the learned potentials PET-MAD-XS and PET-MAD-S (1.6), 4 runs (78 atoms): 2,117 to 3,120 s each on 16 vCPUs (AMD EPYC, Intel Xeon).", "random changes to structures, with no calculation: 4 s on 4 vCPUs (Intel Xeon).", "relaxations with a learned potential, and not DFT, 6 runs (78 atoms): 2 to 50 s each on one shared H100.", "r²SCAN+rVV10 relaxations of a coverage's candidates in our DFT code, with other functionals' single points (78 atoms): 8,806 s on 16 vCPUs (AMD EPYC 9755).", "r²SCAN+rVV10 relaxations of the surfaces that products leave behind, in our DFT code, with other functionals' single points (76 atoms): 8,413 s on 32 vCPUs (Intel Xeon).", "HSE06 single points in our DFT code, from r²SCAN+rVV10's states (78 atoms): 220 s on one H100.", "a look for atoms to remove, on the learned potential PET-MAD-S (1.6): 62 s on 32 vCPUs (AMD EPYC 9755)."]}